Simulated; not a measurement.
{"formula": "Tl2CeP2S7", "space_group": "P2_1/c", "property": "relaxed structure and ground state", "method": {"name": "r²SCAN", "program": "dft", "spin_orbit_shift_from": {"band gap": "r²SCAN+SOC", "formation energy": "r²SCAN+SOC"}, "in_general": "The crystal is relaxed with density functional theory in a plane-wave PAW code, using r²SCAN, a meta-GGA functional, with spin. DFT starts from a learned potential's guess (PET-MAD or PET-OMat) where that lies near the starting structure, and from the starting structure too where the guess goes far. A few collinear magnetic orders are tried wherever a moment survives, and the relaxation keeps the starting symmetry unless such an order lowers it. All this is at 0 K, for perfectly ordered crystals, without zero-point energy, spin–orbit coupling, a Hubbard U or long-range dispersion forces."}, "notes": ["r²SCAN leaves the 4f electron of trivalent Ce at the Fermi level, which can make an insulator a metal. A partly filled 4f shell has several states in r²SCAN, and a calculation can end in one that is up to 0.1 eV per atom above the lowest."], "caution": "Some of these results are doubtful; see the notes after them.", "structure": {"cell": {"a": 9.557, "b": 6.769, "c": 20.687, "beta": 108.88}, "sites": [["Tl", "4e", 0.1951, 0.0157, 0.3214], ["Tl", "4e", 0.241, 0.5256, 0.4892], ["Ce", "4e", 0.3375, 0.0314, 0.6527], ["P", "4e", 0.0256, 0.0082, 0.4517], ["P", "4e", 0.4392, 0.5101, 0.335], ["S", "4e", 0.0581, 0.2432, 0.6001], ["S", "4e", 0.0854, 0.7454, 0.0994], ["S", "4e", 0.2303, 0.0043, 0.7685], ["S", "4e", 0.2475, 0.0261, 0.4822], ["S", "4e", 0.4139, 0.0577, 0.2177], ["S", "4e", 0.462, 0.7417, 0.4009], ["S", "4e", 0.4878, 0.2393, 0.8938]], "relaxed_in": "r²SCAN", "starting_structure": "a measured one from the Crystallography Open Database", "before_relaxation": {"space_group": "P2_1/c", "cell": {"a": 9.27, "b": 6.675, "c": 20.486, "beta": 108.41}, "sites": [["Tl", "4e", 0.1752, 0.008, 0.313], ["Tl", "4e", 0.2458, 0.5123, 0.4899], ["Ce", "4e", 0.3383, 0.0226, 0.6518], ["P", "4e", 0.0329, 0.0063, 0.4533], ["P", "4e", 0.4324, 0.5118, 0.3349], ["S", "4e", 0.0519, 0.2447, 0.6005], ["S", "4e", 0.0733, 0.7485, 0.0998], ["S", "4e", 0.2194, 0.0004, 0.7659], ["S", "4e", 0.2609, 0.0204, 0.4885], ["S", "4e", 0.4106, 0.0529, 0.2159], ["S", "4e", 0.4497, 0.7477, 0.3991], ["S", "4e", 0.4736, 0.238, 0.8943]]}}, "values": {"volume_Å3_per_atom": 26.38, "density_g_per_cm3": 4.38, "formation_energy_eV_per_atom": -0.91, "cohesive_energy_eV_per_atom": 3.88, "band_gap_eV": 0.97, "least_direct_gap_eV": 0.97, "formation_energy_with_spin_orbit_eV_per_atom": -0.881, "band_gap_with_spin_orbit_eV": 0.91, "magnetic_order": "ferromagnetic", "net_spin_moment_μB_per_formula_unit": 1.0, "largest_atomic_spin_moment_μB": 0.99}, "measured": ["Measured at 175 K: a = 9.270 Å, b = 6.675 Å, c = 20.486 Å and β = 108.41° (McGuire et al., Chemistry of Materials, 2005; COD 4000520). The relaxed volume is 5.3% larger. In the measured cell, the relaxed fractional coordinates put every atom within 0.22 Å of its measured place."], "notes_on_the_results": {"notes": ["Relaxed Tl₂CeP₂S₇: space group P2_1/c, 48 atoms in the primitive cell, 26.38 Å³ per atom, 4.38 g/cm³", "Neighbours: Tl1 has 7 S at 3.15 to 3.76 Å [2 more S at 3.89 Å]. Tl2 has 9 S at 3.26 to 3.82 Å [1 more S at 3.96 Å]. Ce has 8 S at 2.90 to 3.35 Å. P1 has 3 S (1 at 2.01, 1 at 2.02 and 1 at 2.03 Å) and 1 P at 2.21 Å. P2 has 4 S at 2.03 to 2.06 Å. S1 has 1 P at 2.03 Å, 1 Ce at 2.91 Å and 3 Tl (1 at 3.26, 1 at 3.76 and 1 at 3.82 Å). S2 and S3 have 1 P at 2.02 to 2.03 Å, 1 Ce at 2.90 to 2.97 Å and 2 Tl at 3.47 to 3.73 Å. S4 has 1 P at 2.01 Å, 3 Tl (1 at 3.20 and 2 at 3.39 Å) and 1 Ce at 3.35 Å. S5 has 1 P at 2.06 Å, 2 Ce at 3.01 and 3.07 Å and 1 Tl at 3.46 Å. S6 has 1 P at 2.04 Å, 1 Ce at 2.94 Å and 3 Tl (1 at 3.15, 1 at 3.51 and 1 at 3.53 Å). S7 has 1 P at 2.05 Å, 1 Ce at 2.94 Å and 2 Tl at 3.18 and 3.26 Å. The shortest Ce–P distance is 3.45 Å and Tl–P 3.57 Å.", "Formation energy: −0.910 eV per atom, from hcp Tl (space group P6_3/mmc), fcc Ce (space group Fm-3m), black P (space group Cmce; measured enthalpies usually start from red P or else from white P, which lies higher) and orthorhombic S₈ (space group Fddd).", "Magnetism: undecided, since the lowest states are too close to rank with confidence. One has opposed spins and no net moment, and the results here are for another, which is ferromagnetic, with a net moment of 1.00 μB per formula unit (μ₀M = 0.037 T). The moments within atomic spheres, whose radii are about 0.4 of each atom's shortest bond and so grow with it, are Ce 0.99 μB.", "This is the lowest state found from 15 collinear starts. On the structure relaxed from parallel spins, rougher runs with fewer k-points give the states these energies in meV per Ce, by the share of Ce–Ce pairs that are opposed: none at 5.40 Å, all at 7.44 Å and all at 7.90 Å, −0.6; all at 5.40 Å, all at 7.44 Å and all at 7.90 Å, −0.5; all at 5.40 Å, none at 7.44 Å and none at 7.90 Å, −0.4; none at 5.40 Å, all at 7.44 Å and none at 7.90 Å, −0.3; parallel, 0. With the full k-points, and relaxed only where that promised a gain, the best other state lies within 0.1 meV per Ce of it. The list leaves out further states, from −0.3 up.", "Band gap (r²SCAN): 0.97 eV, direct, at the zone-boundary point k = (0.5, 0, 0). Both edges belong to the majority spin. Here k is in the reciprocal axes of the conventional cell.", "Band gap in r²SCAN, with spin–orbit coupling: 0.91 eV, against 0.97 eV without it.", "Spin moments in μB with the coupling (and without it, on the same k-mesh), started from the ground state's own along c: Ce 0.98 (0.99), net 0.99 (1.00) per formula unit. Orbital moments aren't counted, and trivalent Ce's opposes its spin and is usually larger, so a small change in its spin doesn't show that the coupling matters little.", "In r²SCAN the coupling raises the formation energy by 0.029 eV per atom, to −0.881."]}, "run_times": {"this_calculation": ["The learned potential PET-MAD, first guess at the structure, which DFT may not use (48 atoms): 18 s on 4 vCPUs (AMD EPYC).", "r²SCAN single point, 18 runs: from 95 s (48 atoms, 12 k-points, spin-polarised, light settings) to 23 min (96 atoms, 9 k-points, spin-polarised, light settings) on 16 vCPUs, summing to 2.0 h.", "r²SCAN single point (48 atoms, 48 k-points, spin-polarised): 17 min on 32 vCPUs (Intel Xeon).", "r²SCAN relaxation, with its SCF unconverged, 2 runs (48 atoms, spin-polarised): 5.8 min (18 k-points) and 9.0 min (36 k-points) on 16 vCPUs (AMD EPYC).", "r²SCAN relaxation, 2 runs (48 atoms, spin-polarised): 15 min (36 k-points, 2 steps) and 37 min (18 k-points, 14 steps) on 32 vCPUs (AMD EPYC).", "r²SCAN relaxation (48 atoms, 36 k-points, spin-polarised, 2 steps): 34 min on 16 vCPUs (Intel Xeon).", "r²SCAN single point with band energies, with its SCF unconverged, 4 runs (48 atoms, 36 k-points, spin-polarised): from 7.7 min (bands at 24 k-points) to 15 min (bands at 58 k-points) on 16 vCPUs, summing to 46 min.", "r²SCAN single point with band energies, 2 runs (48 atoms, 36 k-points, spin-polarised): 13 min (bands at 24 k-points) and 17 min (bands at 58 k-points) on 32 vCPUs.", "r²SCAN+SOC single point with band energies, with its SCF unconverged (48 atoms, 12 k-points, bands at 16 k-points): 65 min on 16 vCPUs (Intel Xeon).", "r²SCAN+SOC single point with band energies (48 atoms, 12 k-points, bands at 16 k-points): 42 min on 32 vCPUs (AMD EPYC).", "Together these used 150 vCPU-hours."]}}